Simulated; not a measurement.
{"formula": "Ca2MnNb2O8", "space_group": "C2/c", "property": "dielectric response", "method": {"name": "r²SCAN+U (U = 1.7 eV on Mn) finite displacements for the vibrations and the Born charges, by forces and Berry phases, and HSE06 perturbation theory for the electronic permittivity, at 0 K, in its magnetic order and averaged over that order's domains", "program": "dft", "known_error": "In our tests of this method on magnetic insulators in which HSE06 gave a value, most of them with a U, the electronic permittivity was typically 5% from the measured one (12 crystals, whose mean errors reached 10%), and the static one typically 7% (15, many measured at room temperature, whose mean errors reached 21%)."}, "notes": ["Perturbation theory here doesn't take r²SCAN with spin, so the electronic permittivity is HSE06's, on the same structure.", "The indices and the reflectance, at normal incidence, hold well below the gap and above the vibrations, and the polarisability is by Clausius and Mossotti's relation. A single permittivity is a mean over directions, and the single index and the reflectance follow from the mean electronic permittivity. The principal indices are listed lowest first, and the birefringence is their spread.", "Tensors have x along a and y in the plane of a and b, and a Born tensor is that of the atom at its site's listed position, with a row for each direction of the field. An element's sites are numbered in the structure's order.", "The listed frequencies are harmonic, at Γ and transverse, with each degenerate set given once. Stability away from Γ wasn't calculated.", "The remaining notes are on the crystal's structure and ground state.", "In our tests on oxides of divalent Mn or Ni, the gap in r²SCAN with a U was mostly too narrow, by up to 1.8 eV.", "r²SCAN+U can choose the wrong magnetic order, or give one to a crystal that really has none."], "structure": {"cell": {"a": 19.029, "b": 6.287, "c": 5.468, "beta": 91.53}, "sites": [["Ca", "8f", 0.2093, 0.1846, 0.2439], ["Mn", "4e", 0, 0.146, 0.25], ["Nb", "8f", 0.1132, 0.3475, 0.7571], ["O", "8f", 0.0581, 0.1506, 0.5905], ["O", "8f", 0.0721, 0.3757, 0.0889], ["O", "8f", 0.1842, 0.4406, 0.51], ["O", "8f", 0.1843, 0.1481, 0.8453]], "relaxed_in": "r²SCAN+U (U = 1.7 eV on Mn)", "starting_structure": "a calculated one from the Materials Project"}, "values": {"static_permittivity": 18.3, "electronic_permittivity": 4.1, "ionic_permittivity": 14.2, "refractive_index": 2.03, "principal_refractive_indices": [1.978, 2.012, 2.086], "birefringence": 0.108, "reflectance_below_the_gap": 0.115, "electronic_polarisability_Å3_per_formula_unit": 19.8, "static_permittivity_tensor": [[21.8, 0, 2.1], [0, 16.2, 0], [2.1, 0, 16.9]], "electronic_permittivity_tensor": [[3.95, 0, 0.12], [0, 4.05, 0], [0.12, 0, 4.31]], "born_charges_e": [{"site": "Ca", "mean": 2.57, "tensor": [[2.61, -0.06, 0.02], [-0.22, 2.58, -0.16], [0.1, 0.26, 2.52]]}, {"site": "Mn", "mean": 2.78, "tensor": [[2.78, 0, 0.1], [0, 2.88, 0], [0.02, 0, 2.66]]}, {"site": "Nb", "mean": 5.43, "tensor": [[4.85, -0.12, 0.27], [-0.21, 5.27, 0.21], [0.45, -0.41, 6.18]]}, {"site": "O1", "mean": -2.26, "tensor": [[-2.19, -1.18, -0.85], [-1.02, -2.58, -0.71], [-0.84, -0.71, -2.02]]}, {"site": "O2", "mean": -2.38, "tensor": [[-1.64, -0.49, 0.48], [-0.31, -2.13, -0.81], [0.52, -0.72, -3.37]]}, {"site": "O3", "mean": -2.36, "tensor": [[-2.38, 0.13, 0.46], [0.1, -1.96, 0.46], [0.36, 0.5, -2.75]]}, {"site": "O4", "mean": -2.38, "tensor": [[-2.63, 1.08, -0.43], [1.13, -2.62, 0.29], [-0.6, 0.34, -1.89]]}], "infrared_active_frequencies_cm-1": [98, 99, 110, 143, 160, 171, 178, 179, 197, 209, 226, 244, 258, 271, 283, 289, 296, 318, 319, 352, 359, 402, 420, 438, 448, 454, 465, 490, 525, 541, 587, 601, 646, 648, 754, 781], "permittivity_that_each_adds": [0.2, 0.87, 0.36, 3.18, 1.07, 0.36, 0.22, 0.48, 0.05, 0.04, 1.16, 0.11, 0.18, 0.32, 0.08, 0.1, 0.47, 1.44, 0.05, 0.18, 0.0, 0.01, 0.32, 0.13, 0.49, 1.0, 0.11, 0.1, 0.07, 0.26, 0.09, 0.06, 0.47, 0.02, 0.11, 0.01], "other_optical_frequencies_cm-1": [68, 96, 100, 121, 133, 136, 147, 151, 168, 181, 194, 198, 242, 244, 253, 256, 284, 304, 306, 316, 326, 334, 350, 359, 373, 406, 426, 442, 467, 486, 497, 514, 536, 581, 588, 654, 762, 773, 792], "highest_polar_longitudinal_frequency_cm-1": 825}, "ground_state": {"method": "r²SCAN+U", "program": "dft", "energy_above_hull_meV_per_atom": 70, "magnetic_order": "antiferromagnetic"}, "notes_on_the_results": {"notes": ["Of the 14.2 that the ions add to the mean permittivity, 3.18 comes from the vibration at 143 cm⁻¹ (kinetic energy 43% O, 32% Ca and 21% Mn), 1.44 from that at 318 cm⁻¹ (50% O, 32% Nb and 15% Ca) and 1.16 from that at 226 cm⁻¹ (70% O, 16% Nb and 13% Ca). The lowest vibration that adds 0.1 or more is at 98 cm⁻¹ (46% Ca, 37% Nb and 11% O), and adds 0.20. The polar vibrations' mean frequency, weighted by what each adds and taken over inverse squares, is 179 cm⁻¹.", "The lowest optical vibration's kinetic energy is 37% Nb, 34% Ca and 26% O, and the highest one's 88% O and 11% Nb.", "The structure's symmetry forbids piezoelectricity.", "For comparison, the crystal was relaxed again and calculated wholly in PBEsol, with a U of 3.9 eV on Mn. Its volume there is 1.0% smaller. Its gap on the k-mesh is then 2.87 eV. That gives a mean electronic permittivity of 4.71 and a static one of 19.7, with the lowest vibration at 66 cm⁻¹. That relaxation, and any run in PBEsol with phonons or Berry phases, count in this record's times, but not in its values."]}, "run_times": {"this_property": ["r²SCAN+U finite-difference Γ-point phonons with their ground state (52 atoms, 30 k-points, spin-polarised): 32 min on 16 vCPUs (AMD EPYC).", "r²SCAN+U single point with Berry-phase polarisation, 79 runs (52 atoms, 54 k-points, spin-polarised): 44 s to 5.5 min each on 16 vCPUs, summing to 2.1 h.", "HSE06 single point (52 atoms, 8 k-points, spin-polarised): 64 s on 16 vCPUs (AMD EPYC).", "HSE06 DFPT permittivity and Born charges with their ground state (52 atoms, 8 k-points, further k-points of its own for the field's response, spin-polarised): 13 min on 32 vCPUs (AMD EPYC).", "PBEsol+U single point, 2 runs (52 atoms, spin-polarised): 10 s (16 k-points) and 75 s (72 k-points) on 16 vCPUs.", "PBEsol+U relaxation (52 atoms, 16 k-points, spin-polarised, 7 steps): 58 s on 16 vCPUs (Intel Xeon).", "PBEsol+U single point with band energies, 3 runs (52 atoms, 72 k-points, spin-polarised): from 74 s (bands at 15 k-points) to 4.0 min (bands at 82 k-points) on 16 vCPUs (Intel Xeon), summing to 7.0 min.", "PBEsol+U DFPT Γ-point phonons, permittivity and Born charges with their ground state (52 atoms, 30 k-points, further k-points of its own for the field's response, spin-polarised): 57 min on 16 vCPUs (Intel Xeon).", "Together these used 67 vCPU-hours."]}}